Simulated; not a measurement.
{"formula": "C8H7N3", "space_group": "P2_1/c", "property": "spin–orbit splittings at the band edges", "method": {"name": "r²SCAN with spin–orbit coupling", "program": "dft", "known_error": "In our tests on 11 semiconductors with no atom heavier than tellurium, r²SCAN's split-off energies were typically 5% under the measured ones (in Carrier and Wei, arXiv:cond-mat/0403409), while its gaps are usually too narrow, and its spin splittings have had only one test against measurement (Sakano et al., arXiv:1205.3005)."}, "notes": ["The bands, and so the gap, were made self-consistent with spin–orbit coupling, with no atom moved.", "The crystal has an inversion, which with time reversal keeps every level twofold, so no band's spins are split.", "Coordinates of k are in the reciprocal axes of the conventional cell.", "The remaining notes are on the crystal's structure and ground state.", "In a crystal of molecules, the gap in r²SCAN+rVV10 was typically 35 to 45% narrower than by G₀W₀ in our tests."], "structure": {"cell": {"a": 6.858, "b": 8.997, "c": 10.714, "beta": 93.31}, "sites": [["C", "4e", 0.0553, 0.1557, 0.3644], ["C", "4e", 0.0611, 0.2291, 0.9521], ["C", "4e", 0.0972, 0.708, 0.4754], ["C", "4e", 0.1122, 0.5668, 0.1442], ["C", "4e", 0.2153, 0.1294, 0.2836], ["C", "4e", 0.2691, 0.5052, 0.7275], ["C", "4e", 0.2637, 0.5976, 0.0682], ["C", "4e", 0.4251, 0.0323, 0.1585], ["H", "4e", 0.0947, 0.6193, 0.4065], ["H", "4e", 0.1277, 0.0253, 0.7093], ["H", "4e", 0.1884, 0.1583, 0.9647], ["H", "4e", 0.2067, 0.6139, 0.7384], ["H", "4e", 0.396, 0.5309, 0.0759], ["H", "4e", 0.4452, 0.7419, 0.3731], ["H", "4e", 0.5178, 0.5356, 0.6041], ["N", "4e", 0.2586, 0.7081, 0.9845], ["N", "4e", 0.3304, 0.2416, 0.2501], ["N", "4e", 0.4555, 0.1795, 0.1743]], "relaxed_in": "r²SCAN+rVV10", "starting_structure": "a measured one from the Crystallography Open Database"}, "values": {"r²SCAN_gap_without_the_coupling_eV": 3.63, "r²SCAN_gap_with_the_coupling_eV": 3.63, "valence_top_at": "near k = (0, 0.33, 0)", "conduction_bottom_at": "near k = (0, 0.33, 0)", "valence_spin_splitting_meV": 0, "valence_spin_splitting_coefficient_α_eV_Å": 0, "conduction_spin_splitting_meV": 0, "conduction_spin_splitting_coefficient_α_eV_Å": 0}, "ground_state": {"method": "r²SCAN+rVV10", "program": "dft", "energy_above_hull_meV_per_atom": 224, "magnetic_order": "none"}, "notes_on_the_results": {"notes": ["Without the coupling, neither edge is a threefold level that lies clear of the other bands, so no split-off energy is given."]}, "run_times": {"this_property": ["r²SCAN single point, 2 runs (72 atoms): 18 s (16 k-points) and 38 s (72 k-points) on 16 vCPUs (Intel Xeon).", "r²SCAN single point with band energies, 2 runs (72 atoms, 16 k-points): 16 s (bands at 16 k-points) and 35 s (bands at 69 k-points) on 16 vCPUs (Intel Xeon).", "r²SCAN+SOC single point with band energies (72 atoms, 16 k-points, with a search for the band edges over many further k-points): 27 s on 16 vCPUs (AMD EPYC).", "Together these used 36 vCPU-minutes."]}}